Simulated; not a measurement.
{"formula": "Ba3In8Bi3", "space_group": "Immm", "property": "optical response and colour of a metal", "method": {"name": "r²SCAN+rVV10", "program": "dft", "known_error": "In our tests on 21 metals, its reflectance near 633 nm missed the measured one by 4 percentage points in the median, but by 19 to 28 in copper, TiN and AuAl₂, and in an earlier test by 38 in VN."}, "notes": ["The spectrum is that of independent particles, without local fields or spin–orbit coupling. The free electrons' damping isn't calculated, but taken as 0.1 eV. The transitions between bands are smeared by 0.1 eV, and their lifetimes, which would smooth peaks and dips, are left out.", "A reflectance is a flat surface's at normal incidence, and the colour is that of its mirror reflection in daylight. They and ε are means over polarisations. The film is free-standing and has that mean ε, and the sunlight is AM1.5G. The sphere is far smaller than the wavelength, and a value for a range is a mean over photon energy.", "The lowest plasmon is taken as the first energy at which ε₁ rises through zero with an ε₂ under 2, or under 5 if that zero is sharp. The strongest peak of energy loss can lie far higher. Over 8 eV ε₁ often grazes zero, so the plasmon can be many eV wide, and another zero could have counted. Its energy hasn't been tested against measurement."], "values": {"unscreened_plasma_energy_of_free_electrons_eV": 3.49, "least_unscreened_plasma_energy_over_polarisations_eV": 2.28, "polarisation_of_plasmon_and_onset": "along c", "lowest_plasmon_eV": 10.61, "interband_onset_eV": null, "reflectance_percent": {"450 nm": 60, "550 nm": 61, "633 nm": 63, "650 nm": 64}, "permittivity_at_633_nm": {"ε1": -7.9, "ε2": 20}, "interband_ε2": {"0.5 eV": 77, "0.75 eV": 59, "1 eV": 46, "1.25 eV": 39, "1.5 eV": 34, "2 eV": 20, "3 eV": 13, "5 eV": 4.6}, "plasmonic_quality_−ε1/ε2_at_633_nm": 0.39, "colour_CIELAB": {"L*": 83, "a*": 0, "b*": 2, "C*": 2}, "sunlight_absorbed_by_an_opaque_piece_percent": 35, "daylight_through_a_10_nm_film_percent": 22, "width_of_hyperbolic_range_eV": 0.0, "absorption_of_a_small_sphere_in_water_um2_per_um3": {"400 to 700 nm": 15, "700 to 1350 nm": 3.9}, "mean_interband_ε2_from_800_to_2500_nm": 49}, "structure": {"cell": {"a": 4.995, "b": 11.502, "c": 15.186}, "sites": [["Ba", "2a", 0, 0, 0], ["Ba", "4i", 0, 0, 0.327], ["In", "8l", 0, 0.2645, 0.1495], ["In", "8l", 0, 0.3753, 0.3273], ["Bi", "2d", 0.5, 0, 0.5], ["Bi", "4h", 0, 0.2339, 0.5]], "relaxed_in": "r²SCAN+rVV10", "starting_structure": "a calculated one from the Alexandria database"}, "ground_state": {"method": "r²SCAN+rVV10", "program": "dft", "energy_above_hull_meV_per_atom": 70, "magnetic_order": "none"}, "notes_on_the_results": {"notes": ["The free electrons' plasma energy is 3.49 eV (3.8 along a, 2.3 along b and 4.1 along c). The plasmon is given for light polarised along c, where the crystal conducts best. With the transitions between bands, the lowest plasmon lies at 10.61 eV, where that polarisation's ε₁ rises through zero and ε₂, with the free electrons' part, is 0.28.", "For light polarised along c, the ε₂ of the transitions between bands is already over 1 at 0.3 eV, the lowest energy that is looked at, so no onset is given. A clear window, in which it stays under 1 just above the plasmon, is looked for only where the plasmon lies under 5 eV.", "At 633 nm, by axis, ε is −8.0 + 21i along a, −1.9 + 22i along b and −14 + 18i along c. Depending on the polarisation, it reflects 63% along a, 57% along b and 70% along c, a contrast of 13 points.", "The absorption of a small sphere of it in water has no strong, clear peak between 0.5 and 5 eV, but rises to 108 μm² per μm³ by 5 eV. The sphere's plasmon needs ε₁ near −3.5 and a small ε₂.", "From 0.3 eV, the lowest energy that is looked at, to 1.34 eV, ε₁ is negative for one polarisation and positive for another. But to count as hyperbolic it has to be larger in size than ε₂ in both, and no such range is 0.05 eV wide. Within that stretch it comes nearest at 0.47 eV, where ε is −49 + 91i along a, 27 + 68i along b and −48 + 114i along c."]}, "run_times": {"this_property": ["r²SCAN+rVV10 single point with independent-particle optics (14 atoms, 135 k-points, 222 bands, k·p interpolation between the k-points): 64 s on 16 vCPUs (AMD EPYC)."]}}